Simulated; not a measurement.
{"formula": "Ba2PaWO6", "space_group": "Fm-3m", "property": "effective masses", "method": {"name": "r²SCAN+U without spin–orbit coupling or phonons, as the bare bands' conductivity masses, averaged over each edge's carriers at 300 K", "program": "The DFT code and BoltzTraP2 26.3.1", "known_error": "We have no test on magnets or on bands as narrow as its electrons', whose masses depend strongly on the functional and the U, and whose real carriers often hop as small polarons."}, "notes": ["The distance to the next band is the least at one k-point, among the states within 0.1 eV of the edge.", "The masses are averaged over magnetic domains.", "The moments are held in their order, which a real crystal may have lost at 300 K. Another order, even of nearly the same energy, can halve or double a heavy mass.", "Values are capped at 50 mₑ. A heavier mass is only rough, and the interpolation's noise can make it far too light.", "These masses can depend strongly on the U, and with the same U two codes differed by a quarter in one of our tests. Real carriers in such a crystal may hop as small polarons, which are left out.", "In reality an actinide's 5f bands are much changed by spin–orbit coupling and by correlation, which are left out, so the figures for any edge that is made of them are only a rough guide.", "The remaining notes are on the crystal's structure and ground state.", "Few compounds of Pa have been made, so a missing competing phase is likelier than usual.", "The gap in r²SCAN+U may be too narrow, but a U on Mo or W can also open a gap in a crystal that is really a metal.", "The magnetic orders were compared without spin–orbit coupling, which is strong on W, and can change which is lowest.", "r²SCAN+U can choose the wrong magnetic order, or give one to a crystal that really has none."], "caution": "Some of these results are doubtful; see the notes after them.", "values": {"electron_mass_mₑ": "over 50", "electron_density_of_states_mass_mₑ": 37, "effective_density_of_conduction_states_at_300_K_per_cm3": 5.7e+21, "distance_to_the_next_conduction_band_of_its_spin_eV": 0.01, "hole_mass_mₑ": 1.0, "hole_density_of_states_mass_mₑ": 2.2, "effective_density_of_valence_states_at_300_K_per_cm3": 8e+19, "distance_to_the_next_valence_band_of_its_spin_eV": 0.5}, "structure": {"cell": {"a": 8.565}, "sites": [["Ba", "8c", 0.25, 0.25, 0.25], ["Pa", "4a", 0, 0, 0], ["W", "4b", 0.5, 0.5, 0.5], ["O", "24e", 0.2532, 0, 0]], "relaxed_in": "r²SCAN+U (U = 3 eV on W)", "starting_structure": "a calculated one from the Alexandria database"}, "ground_state": {"method": "r²SCAN+U", "program": "dft", "energy_above_hull_meV_per_atom": 78, "magnetic_order": "antiferromagnetic"}, "notes_on_the_results": {"notes": ["Electrons: 170 mₑ in all directions. Their density-of-states mass, with all bands and valleys, is 37.1 mₑ. At the edge's own wavevector, the next band of its spin lies 0.01 eV higher. Among the states within 0.1 eV of the edge, that vertical distance is no smaller.", "HSE06 puts a band edge in another valley, so the masses may differ from these.", "The magnetic cell is twice as large as the crystal's primitive cell. That folds the bands, so the next band can be the same one, brought from another wavevector.", "The remaining notes are on the crystal's structure and ground state.", "The lowest calculated mixture of competing phases rests on the fitted energy of W, with which that metal's compounds are usually off by 0.1 eV for each of its atoms, and seldom by over 0.3. Alloys and other metal-rich compounds of W are left out in r²SCAN+U, and one of them might lower the mixture."]}, "run_times": {"this_property": ["r²SCAN+U single point with band energies, 6 runs (20 atoms, 108 k-points, spin-polarised): from 18 s (bands at 1 k-point) to 79 s (bands at 320 k-points) on 16 vCPUs (AMD EPYC), summing to 4.9 min.", "BoltzTraP2, band interpolation and Boltzmann transport (20 atoms, 8 bands, 226 irreducible k-points): 5 s on 4 vCPUs (AMD EPYC).", "Together these used 79 vCPU-minutes."]}}